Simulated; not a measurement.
{"material": "TaSi₂ on 6H-SiC(000-1)", "family": "contacts to silicon carbide", "design": {"semiconductor": "6H-SiC", "face": "(000-1)", "contact": "TaSi2"}, "name": "TaSi₂ on 6H-SiC(000-1)", "semiconductor": "6H-SiC", "semiconductor_face": "(000-1)", "contact": "TaSi2", "contact_structure": "CrSi₂ type", "contact_space_group": "P6_222", "spin": "none, so any magnetic order is left out", "terminating_element": null, "segregated_element": null, "method": "Periodic cells of alternating semiconductor and contact, each with two interfaces and its own orientation of the contact, which takes the strain. The learned potential PET-MAD chose each cell's endings and arrangement. Our DFT code then relaxed all but the semiconductor's middle in r²SCAN (PAW, 480 eV). A barrier joins r²SCAN's Fermi level to the bulk's HSE06 band edges through the electrostatic potential in that middle, with spin–orbit coupling in the valence edge. It is the named face's, and the interface energy is the mean of that face's and the opposite one's. The interface energy is against the bulk semiconductor and the strained contact, whose strain energy is the learned potential's, at the chemical potentials given, which are in the middle of any range that is left free, and against the pure element for any added atoms. That with no reservoir has each cell at the potentials that favour it least, of those that the two crystals allow. A relaxation has settled once its forces are under 0.12 eV/Å and the next step promises under 0.03 eV, or once they are under 0.35 eV/Å and two steps have gained under 0.03 eV.", "check_against_measurements": {"summary": "This method failed its comparison with measurements on such contacts. Against 8 published barriers of cleanly laid or reacted contacts on bare 6H-SiC, it was 0.39 eV off (root mean square), and 0.18 eV too high on average. Seven more, on oxygen-covered 3C-SiC, were 0.71 eV too low. Over all 15, the difference between two contacts was 0.51 eV off, which is worse than the 0.41 eV of predicting none, and had the right sign in only 12 of 23 pairs that differ by 0.2 eV or more. Most compounds, and interface energies, are unchecked. The calculated gaps are 0.11 to 0.14 eV under the measured ones in Hara's thesis (Kyoto University). So these values are this method's, and aren't known to be a real contact's.", "properties": {}}, "notes": ["on this polar face the barrier is rough, as the potential's slope in the semiconductor's middle is followed in a straight line to the face", "every interface is clean and at 0 K; the search lets the outer 3 to 4 Å of each crystal mix, which for a reactive metal can take up most or all of the contact, as that may be only 11 Å thick", "the search is short and can miss the lowest arrangement, and the barriers have no image lowering or band bending", "the k-mesh is shifted to leave out the zone's centre, so states at a band's very edge aren't sampled; a negative barrier means that the Fermi level lies in the band, and its size is rough", "VASP supplied the band edges' small steps from the k-mesh to the true extrema, and the spin–orbit shift", "the search could add or remove outer atoms, so the element that meets the contact needn't be the one that usually ends this face"], "electron_barrier_eV": 1.06, "hole_barrier_eV": 1.85, "hse06_band_gap_eV": 2.91, "interface_energy_J_per_m2": 2.68, "interface_energy_with_no_reservoir_J_per_m2": 2.75, "values_are": "means over the cells", "cells_without_a_result": 0, "barrier_standard_error_eV": 0.22, "barrier_standard_error_is": "from these cells' scatter", "chemical_potentials_against_the_elements_eV": {"Si": -0.35, "C": -0.37, "Ta": -0.69}, "cells": [{"contact_face": "(0001)", "contact_strains_percent": [-1.7, -1.7], "area_angstrom2": 57.4, "formula": "C64Si99Ta18", "electron_barrier_eV": 0.84, "hole_barrier_eV": 2.07, "interface_energy_J_per_m2": 2.62, "rough_electron_barrier_at_the_opposite_face_eV": 1.45, "k_mesh": [4, 4, 1], "largest_force_eV_per_angstrom": 0.082, "relaxation_settled": true, "thickest_mixed_layer_angstrom": 0.0, "contact_atoms": 54, "contact_atoms_over_3.6_angstrom_from_the_semiconductors": 34, "structure_from_the_learned_potential": {"lattice_angstrom": [[6.153, 5.329, 0.0], [-7.692, 2.664, 0.0], [6.911, 1.309, 36.325]], "species": ["Si", "Si", "Ta", "Si", "Si", "Si", "Ta", "Si", "Ta", "Si", "Si", "Ta", "Ta", "Ta", "Si", "Si", "Si", "Si", "C", "Si", "Si", "Si", "Si", "Si", "Si", "Si", "C", "C", "C", "C", "C", "C", "C", "Si", "Si", "Si", "Si", "Si", "Si", "Si", "C", "C", "C", "C", "C", "C", "C", "Si", "Si", "Si", "Si", "Si", "Si", "Si", "C", "C", "C", "C", "C", "C", "C", "Si", "Si", "Si", "Si", "Si", "Si", "Si", "C", "C", "C", "C", "C", "C", "C", "Si", "Si", "Si", "Si", "Si", "Si", "Si", "C", "C", "C", "C", "C", "C", "C", "Si", "Si", "Si", "Si", "Si", "Si", "Si", "C", "C", "C", "C", "C", "C", "C", "Si", "Si", "Si", "Si", "Si", "Si", "Si", "C", "C", "C", "C", "C", "C", "C", "Si", "Si", "Si", "Si", "Si", "Si", "Si", "C", "C", "C", "C", "C", "C", "C", "Si", "Si", "Si", "Si", "Si", "Si", "Si", "C", "C", "C", "C", "C", "C", "C", "Ta", "Ta", "Si", "Si", "Si", "Si", "Si", "Si", "Ta", "Si", "Ta", "Si", "Si", "Ta", "Ta", "Si", "Si", "Si", "Ta", "Ta", "Ta", "Si", "Si", "Si", "Si", "Si", "Si", "Ta", "Ta", "Ta", "Si", "Si", "Si", "Si", "Si", "Si"], "cartesian_positions_angstrom": [[-2.764, 4.897, -15.203], [-0.295, 4.013, -15.202], [-2.284, 2.228, -15.218], [1.884, 5.782, -15.17], [4.31, 4.937, -15.159], [-4.94, 3.133, -15.162], [-0.782, 6.692, -15.198], [0.323, 1.322, -15.142], [2.322, 3.124, -15.066], [-0.278, 5.369, -13.112], [-2.775, 3.546, -13.116], [-3.028, 6.244, -13.016], [-0.018, 2.668, -12.991], [-4.599, 1.784, -12.967], [-2.045, 0.873, -12.933], [-7.145, 2.711, -12.855], [2.077, 4.478, -12.774], [-5.122, 4.417, -12.756], [-1.526, 4.452, -12.138], [-3.087, 1.778, -10.477], [4.62, 4.398, -10.445], [-0.009, 1.787, -10.44], [-0.01, 7.138, -10.438], [-4.636, 4.471, -10.387], [1.564, 4.391, -10.368], [-1.529, 4.455, -10.32], [1.535, 6.205, -9.822], [-1.548, 0.874, -9.821], [-3.087, 3.554, -9.787], [-6.167, 3.568, -9.759], [-1.516, 6.23, -9.742], [0.006, 3.557, -9.728], [3.086, 3.546, -9.708], [-1.546, 0.889, -7.91], [1.539, 6.215, -7.892], [-3.084, 3.549, -7.882], [-6.159, 3.558, -7.872], [-1.528, 6.231, -7.864], [0.011, 3.551, -7.851], [3.081, 3.553, -7.844], [-1.542, 2.662, -7.262], [-4.62, 2.661, -7.259], [3.076, 5.337, -7.253], [0.009, 5.334, -7.245], [-0.009, 0.011, -7.252], [-3.067, 5.326, -7.246], [1.542, 2.662, -7.228], [-4.616, 2.662, -5.358], [-3.071, 5.328, -5.351], [-1.54, 2.664, -5.359], [0.004, 5.332, -5.35], [-0.002, 0.005, -5.355], [1.54, 2.663, -5.342], [3.078, 5.335, -5.354], [-6.152, 3.55, -4.718], [3.08, 3.556, -4.721], [-3.078, 3.551, -4.722], [-1.536, 6.22, -4.721], [-1.538, 0.891, -4.72], [-0.002, 3.553, -4.72], [1.54, 6.218, -4.718], [-6.153, 3.553, -2.831], [3.077, 3.553, -2.831], [-3.077, 3.553, -2.831], [-1.538, 6.217, -2.831], [-1.538, 0.888, -2.831], [0.0, 3.553, -2.831], [1.538, 6.217, -2.831], [0.0, 1.776, -2.204], [1.538, 4.441, -2.204], [-4.615, 4.441, -2.204], [4.615, 4.441, -2.204], [-3.077, 1.776, -2.204], [-1.538, 4.441, -2.204], [0.0, 7.105, -2.204], [0.0, 1.776, -0.317], [1.538, 4.441, -0.317], [-4.615, 4.441, -0.317], [4.615, 4.441, -0.317], [-3.077, 1.776, -0.317], [-1.538, 4.441, -0.317], [0.0, 7.105, -0.317], [-4.615, 2.664, 0.307], [-3.077, 5.329, 0.307], [-1.538, 2.664, 0.307], [0.0, 5.329, 0.307], [0.0, 0.0, 0.307], [1.538, 2.664, 0.307], [3.077, 5.329, 0.307], [-4.615, 2.664, 2.2], [-3.077, 5.329, 2.2], [-1.538, 2.664, 2.2], [0.0, 5.329, 2.2], [0.0, 0.0, 2.2], [1.538, 2.664, 2.2], [3.077, 5.329, 2.2], [0.0, 1.776, 2.831], [1.538, 4.441, 2.831], [-4.615, 4.441, 2.831], [4.615, 4.441, 2.831], [-3.077, 1.776, 2.831], [-1.538, 4.441, 2.831], [0.0, 7.105, 2.831], [0.004, 1.774, 4.72], [1.538, 4.439, 4.714], [-4.616, 4.436, 4.718], [4.616, 4.438, 4.714], [-3.077, 1.774, 4.714], [-1.538, 4.438, 4.716], [-0.002, 7.107, 4.719], [-6.153, 3.551, 5.366], [3.077, 3.55, 5.342], [-3.076, 3.548, 5.346], [-1.539, 6.214, 5.347], [-1.538, 0.886, 5.342], [0.002, 3.553, 5.347], [1.536, 6.215, 5.345], [3.072, 3.54, 7.22], [-1.53, 0.885, 7.222], [1.53, 6.223, 7.226], [-1.549, 6.216, 7.229], [0.008, 3.557, 7.23], [-3.073, 3.54, 7.229], [-6.152, 3.549, 7.265], [3.072, 5.324, 7.833], [-1.521, 2.661, 7.851], [-3.084, 5.315, 7.851], [-0.009, 5.338, 7.866], [6.138, 5.315, 7.871], [-4.598, 2.654, 7.877], [1.539, 2.68, 7.876], [3.076, 5.326, 9.697], [-1.516, 2.652, 9.739], [-3.086, 5.31, 9.74], [-0.008, 5.341, 9.757], [-0.006, 0.004, 9.777], [1.545, 2.658, 9.786], [-4.614, 2.659, 9.792], [-6.155, 3.549, 10.307], [-3.018, 3.528, 10.4], [-1.572, 0.903, 10.407], [-1.601, 6.191, 10.424], [0.01, 3.587, 10.427], [3.123, 3.556, 10.435], [1.527, 6.193, 10.445], [-1.509, 4.396, 12.207], [3.044, 5.369, 12.291], [-4.373, 5.417, 12.323], [-1.04, 1.567, 12.327], [0.607, 6.223, 12.344], [-1.795, 7.006, 12.338], [-3.551, 2.836, 12.34], [0.933, 3.555, 12.355], [-6.148, 3.546, 12.534], [-2.586, 3.61, 14.495], [-3.082, 6.212, 14.501], [-2.023, 0.835, 14.516], [-0.454, 5.29, 14.568], [-0.01, 2.652, 14.575], [-4.616, 1.783, 14.576], [1.978, 4.474, 14.587], [-7.252, 2.657, 14.637], [-5.056, 4.441, 14.642], [2.308, 3.113, 16.78], [-2.311, 2.22, 16.727], [-0.767, 6.649, 16.78], [0.211, 1.294, 16.772], [1.744, 5.738, 16.771], [-2.862, 4.852, 16.744], [-0.208, 4.036, 16.764], [-4.819, 3.146, 16.777], [4.401, 4.913, 16.742], [-1.537, 4.438, 18.96], [-6.155, 3.552, 18.956], [3.076, 5.321, 18.954], [1.016, 3.616, 18.958], [-3.605, 2.708, 18.979], [-2.067, 7.168, 18.938], [-1.025, 1.717, 18.933], [0.537, 6.166, 19.0], [-4.092, 5.253, 18.946]]}, "structure_relaxed_in_r2scan": {"lattice_angstrom": [[6.153, 5.329, 0.0], [-7.692, 2.664, 0.0], [6.907, 1.301, 36.382]], "species": ["Si", "Si", "Ta", "Si", "Si", "Si", "Ta", "Si", "Ta", "Si", "Si", "Ta", "Ta", "Ta", "Si", "Si", "Si", "Si", "C", "Si", "Si", "Si", "Si", "Si", "Si", "Si", "C", "C", "C", "C", "C", "C", "C", "Si", "Si", "Si", "Si", "Si", "Si", "Si", "C", "C", "C", "C", "C", "C", "C", "Si", "Si", "Si", "Si", "Si", "Si", "Si", "C", "C", "C", "C", "C", "C", "C", "Si", "Si", "Si", "Si", "Si", "Si", "Si", "C", "C", "C", "C", "C", "C", "C", "Si", "Si", "Si", "Si", "Si", "Si", "Si", "C", "C", "C", "C", "C", "C", "C", "Si", "Si", "Si", "Si", "Si", "Si", "Si", "C", "C", "C", "C", "C", "C", "C", "Si", "Si", "Si", "Si", "Si", "Si", "Si", "C", "C", "C", "C", "C", "C", "C", "Si", "Si", "Si", "Si", "Si", "Si", "Si", "C", "C", "C", "C", "C", "C", "C", "Si", "Si", "Si", "Si", "Si", "Si", "Si", "C", "C", "C", "C", "C", "C", "C", "Ta", "Ta", "Si", "Si", "Si", "Si", "Si", "Si", "Ta", "Si", "Ta", "Si", "Si", "Ta", "Ta", "Si", "Si", "Si", "Ta", "Ta", "Ta", "Si", "Si", "Si", "Si", "Si", "Si", "Ta", "Ta", "Ta", "Si", "Si", "Si", "Si", "Si", "Si"], "cartesian_positions_angstrom": [[-2.754, 4.92, -15.219], [-0.306, 4.025, -15.213], [-2.284, 2.244, -15.236], [1.89, 5.796, -15.185], [4.309, 4.938, -15.179], [-4.944, 3.148, -15.19], [-0.772, 6.706, -15.227], [0.327, 1.34, -15.163], [2.316, 3.14, -15.094], [-0.261, 5.393, -13.104], [-2.775, 3.564, -13.11], [-2.982, 6.261, -13.033], [-0.033, 2.673, -13.01], [-4.579, 1.805, -13.029], [-2.027, 0.893, -12.941], [-7.162, 2.709, -12.88], [2.133, 4.49, -12.749], [-5.14, 4.458, -12.73], [-1.526, 4.489, -12.147], [-3.084, 1.781, -10.471], [4.63, 4.378, -10.456], [-0.019, 1.802, -10.461], [-0.002, 7.125, -10.426], [-4.649, 4.474, -10.359], [1.573, 4.39, -10.352], [-1.524, 4.46, -10.315], [1.541, 6.201, -9.807], [-1.55, 0.866, -9.823], [-3.088, 3.556, -9.79], [-6.174, 3.555, -9.757], [-1.509, 6.225, -9.727], [0.008, 3.562, -9.719], [3.086, 3.544, -9.69], [-1.545, 0.879, -7.914], [1.538, 6.209, -7.879], [-3.085, 3.547, -7.882], [-6.167, 3.55, -7.874], [-1.526, 6.224, -7.858], [0.009, 3.549, -7.846], [3.079, 3.546, -7.835], [-1.544, 2.655, -7.261], [-4.621, 2.658, -7.256], [3.077, 5.331, -7.245], [0.007, 5.329, -7.229], [-0.011, 0.003, -7.244], [-3.067, 5.322, -7.238], [1.538, 2.654, -7.223], [-4.617, 2.661, -5.356], [-3.073, 5.324, -5.348], [-1.542, 2.659, -5.36], [0.004, 5.329, -5.345], [-0.005, 0.002, -5.353], [1.537, 2.659, -5.342], [3.077, 5.332, -5.352], [-6.154, 3.548, -4.715], [3.078, 3.552, -4.717], [-3.078, 3.548, -4.719], [-1.538, 6.217, -4.715], [-1.539, 0.888, -4.716], [-0.004, 3.55, -4.716], [1.54, 6.217, -4.714], [-6.153, 3.553, -2.831], [3.077, 3.553, -2.831], [-3.077, 3.553, -2.831], [-1.538, 6.217, -2.831], [-1.538, 0.888, -2.831], [0.0, 3.553, -2.831], [1.538, 6.217, -2.831], [0.0, 1.776, -2.204], [1.538, 4.441, -2.204], [-4.615, 4.441, -2.204], [4.615, 4.441, -2.204], [-3.077, 1.776, -2.204], [-1.538, 4.441, -2.204], [0.0, 7.105, -2.204], [0.0, 1.776, -0.317], [1.538, 4.441, -0.317], [-4.615, 4.441, -0.317], [4.615, 4.441, -0.317], [-3.077, 1.776, -0.317], [-1.538, 4.441, -0.317], [0.0, 7.105, -0.317], [-4.615, 2.664, 0.307], [-3.077, 5.329, 0.307], [-1.538, 2.664, 0.307], [0.0, 5.329, 0.307], [0.0, 0.0, 0.307], [1.538, 2.664, 0.307], [3.077, 5.329, 0.307], [-4.615, 2.664, 2.2], [-3.077, 5.329, 2.2], [-1.538, 2.664, 2.2], [0.0, 5.329, 2.2], [0.0, 0.0, 2.2], [1.538, 2.664, 2.2], [3.077, 5.329, 2.2], [0.0, 1.776, 2.831], [1.538, 4.441, 2.831], [-4.615, 4.441, 2.831], [4.615, 4.441, 2.831], [-3.077, 1.776, 2.831], [-1.538, 4.441, 2.831], [0.0, 7.105, 2.831], [0.004, 1.777, 4.719], [1.538, 4.441, 4.713], [-4.616, 4.436, 4.718], [4.615, 4.438, 4.713], [-3.077, 1.776, 4.714], [-1.538, 4.44, 4.716], [-0.003, 7.109, 4.718], [-6.153, 3.553, 5.364], [3.076, 3.55, 5.339], [-3.074, 3.549, 5.345], [-1.539, 6.215, 5.346], [-1.537, 0.886, 5.34], [0.002, 3.556, 5.347], [1.535, 6.218, 5.343], [3.07, 3.54, 7.219], [-1.528, 0.886, 7.22], [1.53, 6.228, 7.224], [-1.55, 6.217, 7.23], [0.01, 3.559, 7.232], [-3.072, 3.541, 7.23], [-6.151, 3.552, 7.265], [3.07, 5.325, 7.826], [-1.518, 2.659, 7.849], [-3.086, 5.317, 7.85], [-0.009, 5.342, 7.868], [6.136, 5.314, 7.866], [-4.595, 2.655, 7.873], [1.54, 2.684, 7.875], [3.074, 5.327, 9.678], [-1.526, 2.653, 9.737], [-3.09, 5.325, 9.736], [-0.002, 5.344, 9.761], [-0.002, 0.01, 9.772], [1.538, 2.649, 9.788], [-4.626, 2.674, 9.789], [-6.163, 3.551, 10.296], [-3.02, 3.538, 10.388], [-1.581, 0.898, 10.402], [-1.601, 6.199, 10.428], [0.002, 3.591, 10.426], [3.112, 3.566, 10.429], [1.535, 6.204, 10.446], [-1.519, 4.384, 12.188], [3.052, 5.379, 12.254], [-4.359, 5.394, 12.34], [-1.068, 1.592, 12.318], [0.605, 6.254, 12.354], [-1.79, 7.018, 12.349], [-3.532, 2.825, 12.333], [0.94, 3.551, 12.362], [-6.155, 3.55, 12.57], [-2.602, 3.593, 14.521], [-3.079, 6.216, 14.52], [-2.007, 0.852, 14.528], [-0.462, 5.306, 14.559], [-0.006, 2.652, 14.588], [-4.602, 1.784, 14.596], [2.0, 4.467, 14.577], [-7.254, 2.684, 14.647], [-5.046, 4.411, 14.646], [2.308, 3.118, 16.796], [-2.309, 2.224, 16.778], [-0.768, 6.643, 16.802], [0.2, 1.294, 16.801], [1.74, 5.741, 16.8], [-2.861, 4.856, 16.777], [-0.21, 4.033, 16.79], [-4.812, 3.144, 16.809], [4.403, 4.906, 16.77], [-1.536, 4.438, 18.987], [-6.155, 3.553, 18.991], [3.076, 5.324, 18.981], [1.021, 3.614, 18.992], [-3.602, 2.707, 19.015], [-2.063, 7.172, 18.972], [-1.022, 1.705, 18.971], [0.528, 6.176, 19.03], [-4.099, 5.257, 18.984]]}}, {"contact_face": "(0001)", "contact_strains_percent": [-1.7, -1.7], "area_angstrom2": 57.4, "formula": "C64Si111Ta24", "electron_barrier_eV": 0.85, "hole_barrier_eV": 2.06, "interface_energy_J_per_m2": 2.66, "rough_electron_barrier_at_the_opposite_face_eV": 1.45, "k_mesh": [4, 4, 1], "largest_force_eV_per_angstrom": 0.119, "relaxation_settled": true, "thickest_mixed_layer_angstrom": 0.0, "contact_atoms": 72, "contact_atoms_over_3.6_angstrom_from_the_semiconductors": 52, "structure_from_the_learned_potential": {"lattice_angstrom": [[-7.692, -2.664, 0.0], [-1.538, -7.993, 0.0], [-3.863, -2.241, 40.728]], "species": ["Ta", "Si", "Si", "Ta", "Si", "Si", "Si", "Si", "Ta", "Si", "Si", "Ta", "Ta", "Ta", "Si", "Si", "Si", "Si", "C", "Si", "Si", "Si", "Si", "Si", "Si", "Si", "C", "C", "C", "C", "C", "C", "C", "Si", "Si", "Si", "Si", "Si", "Si", "Si", "C", "C", "C", "C", "C", "C", "C", "Si", "Si", "Si", "Si", "Si", "Si", "Si", "C", "C", "C", "C", "C", "C", "C", "Si", "Si", "Si", "Si", "Si", "Si", "Si", "C", "C", "C", "C", "C", "C", "C", "Si", "Si", "Si", "Si", "Si", "Si", "Si", "C", "C", "C", "C", "C", "C", "C", "Si", "Si", "Si", "Si", "Si", "Si", "Si", "C", "C", "C", "C", "C", "C", "C", "Si", "Si", "Si", "Si", "Si", "Si", "Si", "C", "C", "C", "C", "C", "C", "C", "Si", "Si", "Si", "Si", "Si", "Si", "Si", "C", "C", "C", "C", "C", "C", "C", "Si", "Si", "Si", "Si", "Si", "Si", "Si", "C", "C", "C", "C", "C", "C", "C", "Ta", "Ta", "Si", "Si", "Si", "Si", "Si", "Si", "Ta", "Ta", "Si", "Si", "Si", "Ta", "Ta", "Si", "Si", "Si", "Si", "Si", "Si", "Ta", "Ta", "Ta", "Si", "Si", "Si", "Si", "Si", "Si", "Ta", "Ta", "Ta", "Si", "Si", "Si", "Ta", "Ta", "Ta", "Si", "Si", "Si", "Si", "Si", "Si", "Si", "Si", "Si", "Ta", "Ta", "Ta", "Si", "Si", "Si"], "cartesian_positions_angstrom": [[-8.444, -8.421, -15.226], [-4.884, -2.237, -15.211], [-5.847, -7.515, -15.205], [-2.282, -1.34, -15.204], [-3.357, -6.67, -15.176], [-2.728, -3.973, -15.17], [-7.37, -3.082, -15.166], [-7.991, -5.785, -15.149], [-5.362, -4.875, -15.079], [-7.542, -9.483, -13.122], [-4.729, -8.263, -13.107], [-3.802, -3.068, -13.02], [-6.926, -6.68, -12.995], [-2.293, -7.535, -12.972], [-1.816, -4.872, -12.947], [-1.213, -2.206, -12.872], [-4.32, -5.761, -12.782], [-6.427, -3.976, -12.761], [-6.138, -8.877, -12.125], [-1.545, -6.227, -10.479], [-3.112, -3.522, -10.448], [-1.516, -0.908, -10.438], [-7.686, -6.228, -10.44], [-6.14, -3.583, -10.386], [-4.648, -6.165, -10.372], [-6.136, -8.878, -10.313], [-3.091, -7.097, -9.824], [-1.557, -4.441, -9.827], [-7.698, -9.777, -9.784], [-7.688, -4.457, -9.76], [-3.053, -1.761, -9.739], [-6.148, -7.098, -9.725], [-4.617, -4.426, -9.709], [-1.543, -4.445, -7.912], [-3.081, -7.101, -7.893], [-7.7, -9.773, -7.88], [-7.692, -4.446, -7.873], [-3.06, -1.773, -7.862], [-6.15, -7.092, -7.849], [-4.615, -4.434, -7.845], [-7.697, -7.993, -7.262], [-3.072, -5.331, -7.256], [-0.008, 0.0, -7.258], [-4.608, -7.987, -7.243], [-1.534, -2.676, -7.251], [-4.614, -2.652, -7.245], [-6.155, -5.322, -7.228], [-7.695, -7.994, -5.359], [-6.154, -5.326, -5.342], [-4.614, -2.659, -5.351], [-4.61, -7.991, -5.349], [-3.071, -5.329, -5.356], [-1.536, -2.67, -5.355], [-0.002, 0.001, -5.356], [-1.537, -4.442, -4.72], [-7.694, -4.439, -4.719], [-7.693, -9.769, -4.722], [-6.154, -7.107, -4.721], [-4.612, -4.439, -4.721], [-3.073, -1.776, -4.721], [-3.075, -7.103, -4.719], [-1.538, -4.441, -2.831], [-7.692, -4.441, -2.831], [-7.692, -9.77, -2.831], [-6.153, -7.105, -2.831], [-4.615, -4.441, -2.831], [-3.077, -1.776, -2.831], [-3.077, -7.105, -2.831], [-3.077, -3.553, -2.204], [-1.538, -0.888, -2.204], [-1.538, -6.217, -2.204], [-7.692, -6.217, -2.204], [-6.153, -3.553, -2.204], [-6.153, -8.882, -2.204], [-4.615, -6.217, -2.204], [-3.077, -3.553, -0.317], [-1.538, -0.888, -0.317], [-1.538, -6.217, -0.317], [-7.692, -6.217, -0.317], [-6.153, -3.553, -0.317], [-6.153, -8.882, -0.317], [-4.615, -6.217, -0.317], [-7.692, -7.993, 0.307], [-6.153, -5.329, 0.307], [-4.615, -2.664, 0.307], [-4.615, -7.993, 0.307], [-3.077, -5.329, 0.307], [-1.538, -2.664, 0.307], [0.0, 0.0, 0.307], [-7.692, -7.993, 2.2], [-6.153, -5.329, 2.2], [-4.615, -2.664, 2.2], [-4.615, -7.993, 2.2], [-3.077, -5.329, 2.2], [-1.538, -2.664, 2.2], [0.0, 0.0, 2.2], [-3.077, -3.553, 2.831], [-1.538, -0.888, 2.831], [-1.538, -6.217, 2.831], [-7.692, -6.217, 2.831], [-6.153, -3.553, 2.831], [-6.153, -8.882, 2.831], [-4.615, -6.217, 2.831], [-3.075, -3.558, 4.719], [-1.538, -0.889, 4.714], [-1.537, -6.215, 4.719], [-7.696, -6.219, 4.72], [-6.154, -3.555, 4.716], [-6.154, -8.884, 4.713], [-4.615, -6.219, 4.714], [-1.539, -4.443, 5.367], [-7.694, -4.44, 5.347], [-7.69, -9.772, 5.346], [-6.154, -7.108, 5.342], [-4.616, -4.446, 5.346], [-3.076, -1.779, 5.342], [-3.075, -7.106, 5.346], [-3.071, -1.787, 7.22], [-6.162, -7.109, 7.222], [-3.07, -7.1, 7.227], [-7.683, -9.771, 7.228], [-4.619, -4.454, 7.229], [-7.701, -4.436, 7.23], [-1.541, -4.444, 7.266], [-4.611, -7.998, 7.836], [-4.607, -2.678, 7.846], [-6.172, -5.333, 7.852], [-9.222, -10.649, 7.867], [-7.677, -8.007, 7.87], [-3.095, -5.341, 7.88], [-1.539, -2.649, 7.877], [-4.612, -7.996, 9.699], [-4.604, -2.685, 9.733], [-6.173, -5.34, 9.743], [-9.22, -10.646, 9.758], [-7.682, -7.989, 9.773], [-1.543, -2.671, 9.786], [-3.078, -5.334, 9.796], [-1.534, -4.446, 10.306], [-4.672, -4.464, 10.4], [-6.12, -7.091, 10.411], [-7.625, -9.796, 10.418], [-3.123, -1.775, 10.428], [-7.701, -4.406, 10.434], [-3.064, -7.131, 10.45], [-6.18, -3.599, 12.211], [-4.58, -7.964, 12.298], [-3.333, -2.584, 12.315], [-6.654, -6.453, 12.329], [-7.417, -8.987, 12.329], [-2.136, -7.096, 12.346], [-4.126, -5.143, 12.352], [-0.943, -1.774, 12.359], [-1.54, -4.452, 12.53], [-4.616, -1.79, 14.504], [-5.177, -4.49, 14.514], [-5.605, -7.061, 14.531], [-7.162, -2.631, 14.568], [-7.685, -5.346, 14.569], [-3.083, -6.22, 14.575], [-2.068, -0.949, 14.588], [-8.204, -8.082, 14.635], [-2.566, -3.488, 14.638], [-1.323, -3.077, 16.773], [-4.404, -6.628, 16.769], [-5.94, -2.19, 16.743], [-6.91, -7.565, 16.766], [-0.771, -0.454, 16.777], [-3.863, -4.006, 16.763], [-3.299, -1.386, 16.749], [-6.369, -4.941, 16.77], [-1.758, -5.825, 16.778], [-7.233, -8.914, 18.959], [-1.083, -1.81, 18.965], [-4.158, -5.36, 18.964], [-1.537, -4.453, 18.957], [-4.61, -8.006, 18.956], [-6.155, -3.564, 18.957], [-6.607, -6.208, 18.966], [-1.99, -7.094, 18.968], [-3.531, -2.656, 18.961], [-4.616, -1.79, 21.157], [-7.693, -5.343, 21.159], [-3.074, -6.23, 21.16], [-8.213, -8.066, 21.156], [-2.064, -0.96, 21.155], [-5.139, -4.51, 21.16], [-5.626, -7.061, 21.16], [-7.165, -2.616, 21.154], [-2.555, -3.506, 21.158], [-1.336, -3.104, 23.366], [-4.4, -6.622, 23.346], [-5.944, -2.184, 23.35], [-6.921, -7.559, 23.353], [-0.768, -0.457, 23.342], [-3.847, -4.013, 23.359], [-3.29, -1.398, 23.348], [-6.366, -4.942, 23.349], [-1.741, -5.802, 23.373]]}, "structure_relaxed_in_r2scan": {"lattice_angstrom": [[-7.692, -2.664, 0.0], [-1.538, -7.993, 0.0], [-3.898, -2.241, 40.802]], "species": ["Ta", "Si", "Si", "Ta", "Si", "Si", "Si", "Si", "Ta", "Si", "Si", "Ta", "Ta", "Ta", "Si", "Si", "Si", "Si", "C", "Si", "Si", "Si", "Si", "Si", "Si", "Si", "C", "C", "C", "C", "C", "C", "C", "Si", "Si", "Si", "Si", "Si", "Si", "Si", "C", "C", "C", "C", "C", "C", "C", "Si", "Si", "Si", "Si", "Si", "Si", "Si", "C", "C", "C", "C", "C", "C", "C", "Si", "Si", "Si", "Si", "Si", "Si", "Si", "C", "C", "C", "C", "C", "C", "C", "Si", "Si", "Si", "Si", "Si", "Si", "Si", "C", "C", "C", "C", "C", "C", "C", "Si", "Si", "Si", "Si", "Si", "Si", "Si", "C", "C", "C", "C", "C", "C", "C", "Si", "Si", "Si", "Si", "Si", "Si", "Si", "C", "C", "C", "C", "C", "C", "C", "Si", "Si", "Si", "Si", "Si", "Si", "Si", "C", "C", "C", "C", "C", "C", "C", "Si", "Si", "Si", "Si", "Si", "Si", "Si", "C", "C", "C", "C", "C", "C", "C", "Ta", "Ta", "Si", "Si", "Si", "Si", "Si", "Si", "Ta", "Ta", "Si", "Si", "Si", "Ta", "Ta", "Si", "Si", "Si", "Si", "Si", "Si", "Ta", "Ta", "Ta", "Si", "Si", "Si", "Si", "Si", "Si", "Ta", "Ta", "Ta", "Si", "Si", "Si", "Ta", "Ta", "Ta", "Si", "Si", "Si", "Si", "Si", "Si", "Si", "Si", "Si", "Ta", "Ta", "Ta", "Si", "Si", "Si"], "cartesian_positions_angstrom": [[-8.414, -8.417, -15.25], [-4.863, -2.238, -15.226], [-5.807, -7.521, -15.212], [-2.253, -1.342, -15.225], [-3.335, -6.665, -15.198], [-2.705, -3.967, -15.191], [-7.343, -3.083, -15.203], [-7.957, -5.783, -15.17], [-5.341, -4.874, -15.113], [-7.497, -9.494, -13.126], [-4.689, -8.262, -13.093], [-3.76, -3.048, -13.04], [-6.884, -6.681, -12.995], [-2.253, -7.527, -13.036], [-1.783, -4.888, -12.974], [-1.194, -2.184, -12.892], [-4.256, -5.729, -12.771], [-6.4, -3.995, -12.744], [-6.098, -8.886, -12.121], [-1.542, -6.241, -10.476], [-3.123, -3.512, -10.46], [-1.532, -0.894, -10.428], [-7.694, -6.241, -10.454], [-6.144, -3.594, -10.365], [-4.655, -6.167, -10.355], [-6.136, -8.882, -10.301], [-3.099, -7.094, -9.802], [-1.567, -4.448, -9.83], [-7.7, -9.784, -9.779], [-7.706, -4.457, -9.762], [-3.058, -1.76, -9.725], [-6.155, -7.102, -9.714], [-4.622, -4.433, -9.699], [-1.553, -4.445, -7.915], [-3.09, -7.102, -7.877], [-7.705, -9.775, -7.878], [-7.704, -4.449, -7.876], [-3.067, -1.772, -7.857], [-6.16, -7.094, -7.842], [-4.622, -4.438, -7.84], [-7.707, -7.995, -7.258], [-3.078, -5.33, -7.246], [-0.013, -0.003, -7.255], [-4.618, -7.989, -7.23], [-1.542, -2.677, -7.246], [-4.62, -2.656, -7.239], [-6.166, -5.322, -7.224], [-7.701, -7.994, -5.358], [-6.16, -5.327, -5.342], [-4.618, -2.66, -5.349], [-4.616, -7.99, -5.345], [-3.076, -5.33, -5.352], [-1.54, -2.67, -5.353], [-0.006, -0.0, -5.356], [-1.541, -4.442, -4.716], [-7.698, -4.439, -4.715], [-7.697, -9.77, -4.72], [-6.16, -7.107, -4.717], [-4.616, -4.44, -4.717], [-3.077, -1.776, -4.716], [-3.078, -7.104, -4.714], [-1.538, -4.441, -2.831], [-7.692, -4.441, -2.831], [-7.692, -9.77, -2.831], [-6.153, -7.105, -2.831], [-4.615, -4.441, -2.831], [-3.077, -1.776, -2.831], [-3.077, -7.105, -2.831], [-3.077, -3.553, -2.204], [-1.538, -0.888, -2.204], [-1.538, -6.217, -2.204], [-7.692, -6.217, -2.204], [-6.153, -3.553, -2.204], [-6.153, -8.882, -2.204], [-4.615, -6.217, -2.204], [-3.077, -3.553, -0.317], [-1.538, -0.888, -0.317], [-1.538, -6.217, -0.317], [-7.692, -6.217, -0.317], [-6.153, -3.553, -0.317], [-6.153, -8.882, -0.317], [-4.615, -6.217, -0.317], [-7.692, -7.993, 0.307], [-6.153, -5.329, 0.307], [-4.615, -2.664, 0.307], [-4.615, -7.993, 0.307], [-3.077, -5.329, 0.307], [-1.538, -2.664, 0.307], [0.0, 0.0, 0.307], [-7.692, -7.993, 2.2], [-6.153, -5.329, 2.2], [-4.615, -2.664, 2.2], [-4.615, -7.993, 2.2], [-3.077, -5.329, 2.2], [-1.538, -2.664, 2.2], [0.0, 0.0, 2.2], [-3.077, -3.553, 2.831], [-1.538, -0.888, 2.831], [-1.538, -6.217, 2.831], [-7.692, -6.217, 2.831], [-6.153, -3.553, 2.831], [-6.153, -8.882, 2.831], [-4.615, -6.217, 2.831], [-3.076, -3.557, 4.717], [-1.537, -0.889, 4.713], [-1.535, -6.215, 4.718], [-7.694, -6.217, 4.719], [-6.153, -3.554, 4.715], [-6.153, -8.884, 4.712], [-4.614, -6.218, 4.714], [-1.538, -4.441, 5.362], [-7.693, -4.438, 5.346], [-7.69, -9.773, 5.345], [-6.153, -7.108, 5.339], [-4.617, -4.444, 5.344], [-3.076, -1.78, 5.339], [-3.073, -7.106, 5.343], [-3.07, -1.79, 7.218], [-6.162, -7.108, 7.219], [-3.068, -7.096, 7.224], [-7.68, -9.77, 7.229], [-4.62, -4.453, 7.228], [-7.7, -4.436, 7.231], [-1.54, -4.442, 7.262], [-4.608, -8.0, 7.827], [-4.607, -2.676, 7.85], [-6.172, -5.336, 7.846], [-9.219, -10.646, 7.866], [-7.675, -8.007, 7.865], [-3.096, -5.337, 7.87], [-1.54, -2.646, 7.872], [-4.609, -7.992, 9.679], [-4.602, -2.669, 9.736], [-6.165, -5.34, 9.734], [-9.226, -10.644, 9.757], [-7.689, -7.982, 9.769], [-1.538, -2.678, 9.784], [-3.066, -5.32, 9.782], [-1.53, -4.442, 10.295], [-4.673, -4.457, 10.387], [-6.108, -7.096, 10.4], [-7.628, -9.785, 10.428], [-3.112, -1.767, 10.429], [-7.695, -4.408, 10.416], [-3.069, -7.118, 10.436], [-6.188, -3.596, 12.194], [-4.572, -7.963, 12.255], [-3.334, -2.598, 12.323], [-6.647, -6.411, 12.317], [-7.431, -8.968, 12.332], [-2.152, -7.084, 12.352], [-4.132, -5.166, 12.334], [-0.933, -1.762, 12.362], [-1.54, -4.446, 12.556], [-4.617, -1.786, 14.494], [-5.169, -4.483, 14.52], [-5.608, -7.071, 14.529], [-7.162, -2.638, 14.568], [-7.688, -5.354, 14.601], [-3.09, -6.21, 14.613], [-2.072, -0.935, 14.584], [-8.23, -8.067, 14.658], [-2.55, -3.498, 14.658], [-1.333, -3.066, 16.786], [-4.41, -6.628, 16.788], [-5.941, -2.193, 16.754], [-6.918, -7.558, 16.788], [-0.77, -0.452, 16.8], [-3.86, -4.004, 16.793], [-3.296, -1.376, 16.758], [-6.366, -4.932, 16.782], [-1.749, -5.832, 16.791], [-7.231, -8.921, 18.977], [-1.086, -1.809, 18.986], [-4.162, -5.364, 18.984], [-1.541, -4.449, 18.979], [-4.61, -8.0, 18.985], [-6.163, -3.564, 18.982], [-6.614, -6.2, 18.982], [-1.995, -7.091, 18.986], [-3.542, -2.641, 18.978], [-4.62, -1.784, 21.202], [-7.695, -5.338, 21.191], [-3.077, -6.228, 21.191], [-8.226, -8.059, 21.199], [-2.072, -0.956, 21.199], [-5.149, -4.508, 21.2], [-5.624, -7.058, 21.202], [-7.162, -2.615, 21.201], [-2.547, -3.506, 21.2], [-1.332, -3.092, 23.416], [-4.395, -6.618, 23.39], [-5.942, -2.185, 23.407], [-6.918, -7.562, 23.392], [-0.774, -0.453, 23.384], [-3.852, -4.01, 23.388], [-3.294, -1.399, 23.401], [-6.375, -4.945, 23.392], [-1.754, -5.811, 23.421]]}}, {"contact_face": "(0001)", "contact_strains_percent": [-3.4, -3.4], "area_angstrom2": 73.8, "formula": "C82Si127Ta24", "electron_barrier_eV": 1.5, "hole_barrier_eV": 1.41, "interface_energy_J_per_m2": 2.77, "rough_electron_barrier_at_the_opposite_face_eV": 1.24, "k_mesh": [4, 4, 1], "largest_force_eV_per_angstrom": 0.082, "relaxation_settled": true, "thickest_mixed_layer_angstrom": 0.0, "contact_atoms": 70, "contact_atoms_over_3.6_angstrom_from_the_semiconductors": 46, "structure_from_the_learned_potential": {"lattice_angstrom": [[9.23, 0.0, 0.0], [4.615, 7.993, 0.0], [-5.069, -1.146, 36.372]], "species": ["Si", "Si", "Ta", "Ta", "Si", "Si", "Ta", "Si", "Si", "Si", "Si", "Ta", "Si", "Si", "Ta", "Ta", "Ta", "Si", "Si", "Si", "Si", "Si", "Si", "Ta", "C", "Si", "Si", "Si", "Si", "Si", "Si", "Si", "Si", "Si", "C", "C", "C", "C", "C", "C", "C", "C", "C", "Si", "Si", "Si", "Si", "Si", "Si", "Si", "Si", "Si", "C", "C", "C", "C", "C", "C", "C", "C", "C", "Si", "Si", "Si", "Si", "Si", "Si", "Si", "Si", "Si", "C", "C", "C", "C", "C", "C", "C", "C", "C", "Si", "Si", "Si", "Si", "Si", "Si", "Si", "Si", "Si", "C", "C", "C", "C", "C", "C", "C", "C", "C", "Si", "Si", "Si", "Si", "Si", "Si", "Si", "Si", "Si", "C", "C", "C", "C", "C", "C", "C", "C", "C", "Si", "Si", "Si", "Si", "Si", "Si", "Si", "Si", "Si", "C", "C", "C", "C", "C", "C", "C", "C", "C", "Si", "Si", "Si", "Si", "Si", "Si", "Si", "Si", "Si", "C", "C", "C", "C", "C", "C", "C", "C", "C", "Si", "Si", "Si", "Si", "Si", "Si", "Si", "Si", "Si", "C", "C", "C", "C", "C", "C", "C", "C", "C", "Si", "Si", "Si", "Si", "Si", "Si", "Si", "Si", "Si", "C", "C", "C", "C", "C", "C", "C", "C", "C", "Si", "Si", "Si", "Si", "Ta", "Si", "Si", "Ta", "Ta", "Ta", "Ta", "Ta", "Ta", "Ta", "Si", "Si", "Si", "Si", "Si", "Si", "Si", "Si", "Si", "Si", "Si", "Si", "Ta", "Ta", "Ta", "Ta", "Si", "Si", "Si", "Si", "Si", "Si", "Si", "Si", "Ta", "Ta", "Ta", "Ta", "Si", "Si", "Si", "Si"], "cartesian_positions_angstrom": [[10.949, 5.705, -15.205], [10.936, 3.126, -15.19], [4.046, 4.441, -15.171], [8.613, 4.409, -15.167], [8.63, 1.7, -15.166], [6.336, 3.152, -15.16], [6.32, 0.4, -15.146], [13.274, 7.146, -15.145], [4.037, 1.678, -15.141], [6.349, 5.709, -15.078], [8.598, 7.135, -15.063], [1.717, 0.431, -15.055], [9.685, 5.288, -13.11], [2.977, 3.567, -13.091], [12.074, 6.411, -13.025], [9.806, 2.414, -12.998], [5.247, 2.385, -12.976], [7.56, 1.108, -12.963], [7.495, 3.738, -12.827], [5.097, 7.718, -12.812], [5.147, 5.056, -12.81], [9.802, 7.759, -12.763], [2.927, 1.124, -12.724], [7.458, 6.418, -12.706], [10.91, 4.408, -12.115], [12.297, 7.087, -10.46], [6.118, 1.783, -10.458], [9.255, 1.799, -10.447], [4.644, 4.431, -10.43], [7.712, 4.406, -10.416], [6.081, 7.155, -10.408], [9.27, 7.138, -10.379], [3.064, 1.732, -10.366], [10.794, 4.437, -10.308], [7.681, 6.231, -9.912], [7.686, 0.894, -9.838], [6.172, 3.554, -9.762], [3.106, 3.53, -9.769], [4.604, 6.208, -9.76], [9.24, 3.569, -9.731], [10.762, 6.216, -9.725], [4.612, 0.884, -9.72], [1.524, 0.894, -9.712], [7.69, 0.891, -7.92], [7.685, 6.225, -7.91], [6.164, 3.553, -7.875], [4.61, 6.214, -7.878], [3.095, 3.544, -7.865], [9.225, 3.555, -7.858], [10.766, 6.228, -7.854], [4.619, 0.887, -7.849], [1.532, 0.892, -7.85], [6.16, 5.335, -7.266], [9.215, 5.34, -7.258], [7.69, 7.986, -7.251], [13.832, 7.993, -7.256], [7.694, 2.658, -7.252], [3.076, 5.324, -7.247], [6.163, 0.007, -7.244], [1.544, 2.672, -7.24], [4.627, 2.666, -7.238], [-0.006, 0.002, -5.357], [1.542, 2.668, -5.347], [3.078, 5.328, -5.351], [3.077, -0.004, -5.35], [4.62, 2.666, -5.346], [6.158, 5.332, -5.358], [6.16, 0.004, -5.351], [7.693, 2.661, -5.355], [9.224, 5.334, -5.354], [7.693, 0.89, -4.716], [9.229, 3.555, -4.724], [10.768, 6.218, -4.724], [1.537, 0.887, -4.724], [3.08, 3.553, -4.717], [4.617, 6.218, -4.724], [4.616, 0.887, -4.721], [6.158, 3.555, -4.722], [7.69, 6.218, -4.718], [7.692, 0.888, -2.831], [9.23, 3.553, -2.831], [10.768, 6.217, -2.831], [1.538, 0.888, -2.831], [3.077, 3.553, -2.831], [4.615, 6.217, -2.831], [4.615, 0.888, -2.831], [6.153, 3.553, -2.831], [7.692, 6.217, -2.831], [6.153, 1.776, -2.204], [7.692, 4.441, -2.204], [9.23, 7.105, -2.204], [9.23, 1.776, -2.204], [10.768, 4.441, -2.204], [12.307, 7.105, -2.204], [3.077, 1.776, -2.204], [4.615, 4.441, -2.204], [6.153, 7.105, -2.204], [6.153, 1.776, -0.317], [7.692, 4.441, -0.317], [9.23, 7.105, -0.317], [9.23, 1.776, -0.317], [10.768, 4.441, -0.317], [12.307, 7.105, -0.317], [3.077, 1.776, -0.317], [4.615, 4.441, -0.317], [6.153, 7.105, -0.317], [0.0, 0.0, 0.307], [1.538, 2.664, 0.307], [3.077, 5.329, 0.307], [3.077, 0.0, 0.307], [4.615, 2.664, 0.307], [6.153, 5.329, 0.307], [6.153, 0.0, 0.307], [7.692, 2.664, 0.307], [9.23, 5.329, 0.307], [0.0, 0.0, 2.2], [1.538, 2.664, 2.2], [3.077, 5.329, 2.2], [3.077, 0.0, 2.2], [4.615, 2.664, 2.2], [6.153, 5.329, 2.2], [6.153, 0.0, 2.2], [7.692, 2.664, 2.2], [9.23, 5.329, 2.2], [6.153, 1.776, 2.831], [7.692, 4.441, 2.831], [9.23, 7.105, 2.831], [9.23, 1.776, 2.831], [10.768, 4.441, 2.831], [12.307, 7.105, 2.831], [3.077, 1.776, 2.831], [4.615, 4.441, 2.831], [6.153, 7.105, 2.831], [6.155, 1.773, 4.723], [7.689, 4.437, 4.717], [9.23, 7.106, 4.717], [9.23, 1.769, 4.721], [10.769, 4.439, 4.717], [12.311, 7.105, 4.721], [3.075, 1.772, 4.721], [4.615, 4.441, 4.721], [6.152, 7.104, 4.719], [7.692, 0.884, 5.357], [9.228, 3.549, 5.34], [10.768, 6.218, 5.341], [1.539, 0.883, 5.354], [3.077, 3.55, 5.344], [4.618, 6.216, 5.352], [4.615, 0.888, 5.352], [6.15, 3.549, 5.351], [7.693, 6.214, 5.341], [9.224, 3.538, 7.221], [10.773, 6.225, 7.223], [7.691, 6.216, 7.223], [3.072, 3.552, 7.232], [4.615, 0.887, 7.245], [6.15, 3.547, 7.243], [4.621, 6.223, 7.248], [1.533, 0.874, 7.25], [7.697, 0.881, 7.257], [10.762, 2.661, 7.843], [9.236, 5.321, 7.836], [12.301, 5.332, 7.844], [6.168, 5.325, 7.857], [7.69, 2.665, 7.863], [7.7, 7.979, 7.864], [6.147, -0.004, 7.872], [4.615, 7.988, 7.886], [4.603, 2.665, 7.887], [9.248, 5.316, 9.698], [1.531, 2.642, 9.73], [3.086, 5.342, 9.73], [6.164, 5.321, 9.756], [7.699, 7.983, 9.769], [7.679, 2.646, 9.77], [6.156, 0.016, 9.783], [4.583, 2.678, 9.798], [4.624, 7.983, 9.83], [4.633, 6.19, 10.359], [1.563, 0.878, 10.366], [7.69, 0.886, 10.381], [3.023, 3.582, 10.385], [6.15, 3.553, 10.376], [9.217, 3.547, 10.407], [4.605, 0.89, 10.406], [10.764, 6.224, 10.418], [7.731, 6.187, 10.427], [2.513, 3.853, 12.251], [9.392, 2.755, 12.246], [11.549, 6.469, 12.271], [7.115, 6.518, 12.299], [9.363, 5.252, 12.32], [6.195, 3.378, 12.314], [4.773, 0.932, 12.364], [4.7, 5.494, 12.482], [2.163, 1.151, 12.504], [7.353, 1.088, 12.58], [3.59, 3.232, 14.484], [8.161, 3.253, 14.515], [10.476, 7.305, 14.507], [5.861, 7.273, 14.509], [8.19, 5.967, 14.487], [10.505, 4.537, 14.573], [5.88, 4.541, 14.592], [3.573, 0.541, 14.609], [5.899, 1.963, 14.639], [3.513, 5.977, 14.641], [1.22, 2.0, 14.685], [8.209, 0.537, 14.811], [6.981, 2.64, 16.789], [9.283, 6.624, 16.762], [2.384, 2.648, 16.774], [4.669, 6.629, 16.794], [4.712, 1.265, 16.81], [7.03, 5.274, 16.77], [9.339, 1.28, 16.871], [11.637, 5.264, 16.803], [11.648, 7.875, 16.832], [9.374, 3.919, 16.774], [7.064, 7.892, 16.778], [4.76, 3.912, 16.77], [9.298, 7.891, 19.029], [6.985, 3.917, 18.983], [4.668, 7.891, 19.042], [2.356, 3.919, 19.011], [7.035, 1.275, 19.006], [9.34, 5.276, 19.011], [2.414, 1.269, 18.995], [4.709, 5.266, 19.007], [9.39, 2.652, 19.025], [11.682, 6.623, 19.064], [4.769, 2.642, 18.996], [7.081, 6.624, 19.011]]}, "structure_relaxed_in_r2scan": {"lattice_angstrom": [[9.23, 0.0, 0.0], [4.615, 7.993, 0.0], [-5.158, -1.095, 36.452]], "species": ["Si", "Si", "Ta", "Ta", "Si", "Si", "Ta", "Si", "Si", "Si", "Si", "Ta", "Si", "Si", "Ta", "Ta", "Ta", "Si", "Si", "Si", "Si", "Si", "Si", "Ta", "C", "Si", "Si", "Si", "Si", "Si", "Si", "Si", "Si", "Si", "C", "C", "C", "C", "C", "C", "C", "C", "C", "Si", "Si", "Si", "Si", "Si", "Si", "Si", "Si", "Si", "C", "C", "C", "C", "C", "C", "C", "C", "C", "Si", "Si", "Si", "Si", "Si", "Si", "Si", "Si", "Si", "C", "C", "C", "C", "C", "C", "C", "C", "C", "Si", "Si", "Si", "Si", "Si", "Si", "Si", "Si", "Si", "C", "C", "C", "C", "C", "C", "C", "C", "C", "Si", "Si", "Si", "Si", "Si", "Si", "Si", "Si", "Si", "C", "C", "C", "C", "C", "C", "C", "C", "C", "Si", "Si", "Si", "Si", "Si", "Si", "Si", "Si", "Si", "C", "C", "C", "C", "C", "C", "C", "C", "C", "Si", "Si", "Si", "Si", "Si", "Si", "Si", "Si", "Si", "C", "C", "C", "C", "C", "C", "C", "C", "C", "Si", "Si", "Si", "Si", "Si", "Si", "Si", "Si", "Si", "C", "C", "C", "C", "C", "C", "C", "C", "C", "Si", "Si", "Si", "Si", "Si", "Si", "Si", "Si", "Si", "C", "C", "C", "C", "C", "C", "C", "C", "C", "Si", "Si", "Si", "Si", "Ta", "Si", "Si", "Ta", "Ta", "Ta", "Ta", "Ta", "Ta", "Ta", "Si", "Si", "Si", "Si", "Si", "Si", "Si", "Si", "Si", "Si", "Si", "Si", "Ta", "Ta", "Ta", "Ta", "Si", "Si", "Si", "Si", "Si", "Si", "Si", "Si", "Ta", "Ta", "Ta", "Ta", "Si", "Si", "Si", "Si"], "cartesian_positions_angstrom": [[10.992, 5.704, -15.222], [11.009, 3.123, -15.208], [4.1, 4.45, -15.188], [8.68, 4.378, -15.176], [8.694, 1.682, -15.191], [6.388, 3.142, -15.203], [6.377, 0.401, -15.215], [13.328, 7.128, -15.169], [4.094, 1.672, -15.185], [6.403, 5.71, -15.088], [8.675, 7.116, -15.066], [1.772, 0.422, -15.036], [9.724, 5.31, -13.087], [3.051, 3.534, -13.076], [12.126, 6.358, -13.053], [9.859, 2.44, -13.043], [5.308, 2.361, -13.073], [7.604, 1.089, -13.039], [7.525, 3.682, -12.798], [5.105, 7.724, -12.786], [5.213, 5.022, -12.783], [9.903, 7.781, -12.717], [3.003, 1.088, -12.669], [7.519, 6.417, -12.638], [10.956, 4.385, -12.133], [12.287, 7.073, -10.479], [6.09, 1.798, -10.5], [9.254, 1.819, -10.461], [4.645, 4.438, -10.41], [7.713, 4.411, -10.401], [6.07, 7.163, -10.375], [9.247, 7.129, -10.366], [3.025, 1.707, -10.336], [10.794, 4.438, -10.316], [7.662, 6.232, -9.875], [7.671, 0.901, -9.865], [6.17, 3.565, -9.758], [3.104, 3.521, -9.775], [4.598, 6.209, -9.744], [9.243, 3.582, -9.723], [10.751, 6.212, -9.732], [4.594, 0.885, -9.729], [1.492, 0.891, -9.679], [7.681, 0.894, -7.938], [7.676, 6.225, -7.883], [6.162, 3.556, -7.873], [4.606, 6.22, -7.87], [3.09, 3.541, -7.868], [9.225, 3.56, -7.855], [10.76, 6.226, -7.861], [4.611, 0.888, -7.855], [1.513, 0.889, -7.832], [6.151, 5.335, -7.252], [9.212, 5.342, -7.246], [7.681, 7.99, -7.244], [13.817, 7.994, -7.245], [7.691, 2.659, -7.254], [3.071, 5.322, -7.25], [6.155, 0.008, -7.253], [1.539, 2.672, -7.235], [4.623, 2.665, -7.24], [-0.015, 0.001, -5.354], [1.538, 2.668, -5.346], [3.074, 5.326, -5.353], [3.073, -0.004, -5.347], [4.617, 2.666, -5.348], [6.153, 5.332, -5.352], [6.156, 0.004, -5.357], [7.69, 2.66, -5.358], [9.221, 5.335, -5.35], [7.687, 0.89, -4.715], [9.227, 3.555, -4.723], [10.766, 6.218, -4.724], [1.533, 0.887, -4.723], [3.077, 3.552, -4.717], [4.612, 6.217, -4.723], [4.614, 0.887, -4.722], [6.155, 3.554, -4.722], [7.687, 6.218, -4.714], [7.692, 0.888, -2.831], [9.23, 3.553, -2.831], [10.768, 6.217, -2.831], [1.538, 0.888, -2.831], [3.077, 3.553, -2.831], [4.615, 6.217, -2.831], [4.615, 0.888, -2.831], [6.153, 3.553, -2.831], [7.692, 6.217, -2.831], [6.153, 1.776, -2.204], [7.692, 4.441, -2.204], [9.23, 7.105, -2.204], [9.23, 1.776, -2.204], [10.768, 4.441, -2.204], [12.307, 7.105, -2.204], [3.077, 1.776, -2.204], [4.615, 4.441, -2.204], [6.153, 7.105, -2.204], [6.153, 1.776, -0.317], [7.692, 4.441, -0.317], [9.23, 7.105, -0.317], [9.23, 1.776, -0.317], [10.768, 4.441, -0.317], [12.307, 7.105, -0.317], [3.077, 1.776, -0.317], [4.615, 4.441, -0.317], [6.153, 7.105, -0.317], [0.0, 0.0, 0.307], [1.538, 2.664, 0.307], [3.077, 5.329, 0.307], [3.077, 0.0, 0.307], [4.615, 2.664, 0.307], [6.153, 5.329, 0.307], [6.153, 0.0, 0.307], [7.692, 2.664, 0.307], [9.23, 5.329, 0.307], [0.0, 0.0, 2.2], [1.538, 2.664, 2.2], [3.077, 5.329, 2.2], [3.077, 0.0, 2.2], [4.615, 2.664, 2.2], [6.153, 5.329, 2.2], [6.153, 0.0, 2.2], [7.692, 2.664, 2.2], [9.23, 5.329, 2.2], [6.153, 1.776, 2.831], [7.692, 4.441, 2.831], [9.23, 7.105, 2.831], [9.23, 1.776, 2.831], [10.768, 4.441, 2.831], [12.307, 7.105, 2.831], [3.077, 1.776, 2.831], [4.615, 4.441, 2.831], [6.153, 7.105, 2.831], [6.158, 1.771, 4.722], [7.692, 4.435, 4.718], [9.233, 7.104, 4.718], [9.234, 1.769, 4.721], [10.772, 4.437, 4.716], [12.313, 7.102, 4.72], [3.079, 1.772, 4.722], [4.618, 4.438, 4.722], [6.155, 7.102, 4.72], [7.697, 0.881, 5.35], [9.233, 3.55, 5.337], [10.771, 6.214, 5.34], [1.543, 0.881, 5.351], [3.08, 3.549, 5.344], [4.621, 6.212, 5.35], [4.618, 0.886, 5.349], [6.154, 3.546, 5.348], [7.697, 6.212, 5.34], [9.233, 3.533, 7.218], [10.783, 6.219, 7.223], [7.692, 6.212, 7.224], [3.077, 3.547, 7.232], [4.621, 0.88, 7.241], [6.16, 3.542, 7.24], [4.628, 6.218, 7.246], [1.538, 0.87, 7.248], [7.712, 0.873, 7.247], [10.766, 2.658, 7.845], [9.238, 5.319, 7.842], [12.308, 5.326, 7.847], [6.173, 5.317, 7.855], [7.705, 2.657, 7.849], [7.706, 7.974, 7.862], [6.159, -0.011, 7.858], [4.626, 7.98, 7.889], [4.61, 2.659, 7.874], [9.246, 5.313, 9.699], [1.543, 2.633, 9.735], [3.105, 5.328, 9.738], [6.153, 5.302, 9.758], [7.699, 7.993, 9.766], [7.691, 2.63, 9.747], [6.176, 0.011, 9.76], [4.6, 2.663, 9.781], [4.636, 7.975, 9.833], [4.646, 6.179, 10.381], [1.574, 0.877, 10.381], [7.699, 0.88, 10.387], [3.041, 3.562, 10.374], [6.17, 3.527, 10.344], [9.227, 3.551, 10.416], [4.629, 0.875, 10.378], [10.766, 6.214, 10.418], [7.716, 6.185, 10.434], [2.628, 3.821, 12.27], [9.366, 2.784, 12.248], [11.539, 6.442, 12.249], [7.165, 6.605, 12.284], [9.344, 5.297, 12.327], [6.113, 3.444, 12.271], [4.678, 0.876, 12.322], [4.68, 5.566, 12.557], [2.103, 1.178, 12.561], [7.291, 1.128, 12.571], [3.531, 3.287, 14.629], [8.122, 3.312, 14.496], [10.455, 7.338, 14.486], [5.842, 7.286, 14.512], [8.164, 6.002, 14.506], [10.484, 4.57, 14.591], [5.82, 4.563, 14.626], [3.532, 0.601, 14.633], [5.858, 2.024, 14.625], [3.483, 6.018, 14.686], [1.184, 2.046, 14.697], [8.193, 0.578, 14.759], [6.966, 2.654, 16.804], [9.271, 6.659, 16.787], [2.339, 2.659, 16.829], [4.652, 6.663, 16.829], [4.674, 1.305, 16.853], [7.014, 5.31, 16.819], [9.288, 1.316, 16.919], [11.607, 5.298, 16.89], [11.62, 7.932, 16.83], [9.324, 3.958, 16.79], [7.015, 7.946, 16.805], [4.735, 3.966, 16.821], [9.273, 7.93, 19.085], [6.944, 3.954, 19.039], [4.625, 7.931, 19.083], [2.324, 3.957, 19.094], [6.998, 1.314, 19.056], [9.311, 5.302, 19.051], [2.38, 1.295, 19.052], [4.664, 5.305, 19.047], [9.348, 2.678, 19.079], [11.638, 6.658, 19.125], [4.744, 2.676, 19.05], [7.058, 6.65, 19.054]]}}], "notes_on_the_results": {"notes": ["the search could add or remove atoms at the chemical potentials given, as if from a reservoir, and the interface energy includes what that gained; had the two crystals been their only source, with pure elements left over, the same cells would give 2.75 J/m², or less if those elements reacted in turn"]}, "run_times": ["structure search with the learned potential PET-MAD, 3 runs (181 to 233 atoms): 669 to 1,313 s each on 16 vCPUs (AMD EPYC, Intel Xeon).", "r²SCAN relaxation in our DFT code, 3 runs (181 to 233 atoms): 161 to 518 s each on 16 vCPUs (AMD EPYC, Intel Xeon).", "r²SCAN single point in our DFT code (181 atoms): 423 s on 16 vCPUs (AMD EPYC).", "r²SCAN single point in our DFT code, 2 runs (199 to 233 atoms): 138 to 375 s each on 16 vCPUs (AMD EPYC, Intel Xeon)."]}